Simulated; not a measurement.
{"formula": "Ga3Sn5F19", "space_group": "I4cm", "property": "relaxed structure and formation energy", "method": {"name": "r²SCAN", "program": "dft", "known_error": "On oxides and halides in our tests, it missed measured formation enthalpies by 0.07 eV per atom and volumes by 1% on average. Its competing phases and elements may have used any of our builds. Put on one zero, their energies agreed within 0.13 meV per atom in nine of ten, but about one magnetic run in fifty ended in another state."}, "notes": ["A learned potential took the relaxation's first steps, and DFT finished it. No distortion of lower symmetry was looked for, except any that an order of spins or orbitals brings, so the crystal may be unstable against one.", "The values with spin–orbit coupling rest on a further run, with no atom moved. All the others leave it out.", "The hull is built from a list of measured and predicted phases of these elements, in the same method. Most of those were relaxed by a learned potential and then loosely by DFT, which in a few left the potential's cell as it was.", "A label such as Ga1 counts that element's sites, in the structure's order.", "The formation energy is relative to α-Ga, grey Sn and F₂ molecules.", "Our list of phases has no other structure of this formula, so none was compared.", "The gap of a halide in r²SCAN is typically 25 to 35% too narrow, by our tests."], "values": {"formation_energy_eV_per_atom": -2.621, "energy_above_hull_meV_per_atom": 6, "cohesive_energy_eV_per_atom": 4.16, "band_gap_eV": 4.26, "gap_is_direct": false, "least_direct_gap_eV": 4.41, "density_g_per_cm3": 4.8, "volume_Å3_per_atom": 14.92, "magnetic_order": "none", "formation_energy_with_spin_orbit_eV_per_atom": -2.614, "band_gap_with_spin_orbit_eV": 4.24, "least_direct_gap_with_spin_orbit_eV": 4.38, "dimensions_of_bonding": 3, "is_polar": true, "nearest_neighbours_Å": {"Ga–F": 1.83, "Sn–F": 2.16}, "neighbours": {"Ga1 and Ga2": "6 F at 1.83 to 2.03 Å [GaF₆ octahedron, angles 83 to 95°]", "Sn1": "10 F at 2.25 to 2.84 Å", "Sn2": "5 F (4 at 2.16 to 2.34 and 1 at 2.68 Å) [1 more F at 3.09 Å]", "F1": "2 Ga at 1.92 and 2.03 Å (180° apart)", "F2 and F6": "1 Ga at 1.90 to 1.93 Å and 2 Sn (1 at 2.24 to 2.25 and 1 at 2.62 to 2.84 Å)", "F3": "3 Sn (2 at 2.29 and 1 at 2.44 Å)", "F4": "1 Ga at 1.83 Å and 2 Sn at 2.68 Å", "F5 and F7": "1 Ga at 1.87 to 1.91 Å and 1 Sn at 2.16 to 2.34 Å (Ga–F–Sn 117 to 144°)"}, "shortest_distances_of_other_pairs_Å": {"Ga–Sn": 3.37, "Ga–Ga": 3.96, "Sn–Sn": 3.96}, "lowest_mixture_of_other_formulas": [{"formula": "SnF2", "space_group": "Pbcn", "share_of_atoms": 0.556, "formation_energy_eV_per_atom": -2.406, "structure_is_from": "our own calculations"}, {"formula": "GaF3", "space_group": "R-3c", "share_of_atoms": 0.444, "formation_energy_eV_per_atom": -2.903, "structure_is_from": "the Materials Project"}], "energy_above_that_mixture_meV_per_atom": 6}, "structure": {"cell": {"a": 14.268, "c": 7.912}, "sites": [["Ga", "4a", 0, 0, 0], ["Ga", "8c", 0.1583, 0.6583, 0.2317], ["Sn", "4b", 0.5, 0, 0.0965], ["Sn", "16d", 0.0719, 0.2279, 0.1489], ["F", "4a", 0, 0, 0.2571], ["F", "8c", 0.0702, 0.5702, 0.318], ["F", "8c", 0.1183, 0.6183, 0.6619], ["F", "8c", 0.2411, 0.7411, 0.1391], ["F", "16d", 0.0326, 0.1268, 0.5119], ["F", "16d", 0.0571, 0.3097, 0.5809], ["F", "16d", 0.1088, 0.2519, 0.8876]], "relaxed_in": "r²SCAN", "before_relaxation": {"source": "a guess, made by putting other elements into another crystal's structure, and relaxing or resizing it with learned potentials", "space_group": "I4cm", "cell": {"a": 14.293, "c": 7.921}, "sites": [["Ga", "4a", 0, 0, 0], ["Ga", "8c", 0.1581, 0.6581, 0.2252], ["Sn", "4b", 0.5, 0, 0.0888], ["Sn", "16d", 0.0729, 0.2276, 0.1424], ["F", "4a", 0, 0, 0.2569], ["F", "8c", 0.0705, 0.5705, 0.3139], ["F", "8c", 0.1195, 0.6195, 0.6538], ["F", "8c", 0.2409, 0.7409, 0.1305], ["F", "16d", 0.036, 0.1257, 0.5114], ["F", "16d", 0.0571, 0.3104, 0.5744], ["F", "16d", 0.1084, 0.2511, 0.8792]]}}, "notes_on_the_results": {"notes": ["Through its 6 F, Ga1 shares corners with 2 Ga (Ga–F–Ga 180°) and 4 Sn. Through its 6 F, Ga2 shares a face with 1 Sn, and corners with 7 Sn. Through its 10 F, Sn1 shares faces with 2 Ga, edges with 6 Sn, and corners with 2 Ga. Through its 5 F, Sn2 shares edges with 2 Sn, and corners with 4 Ga.", "The SnF₂ in the mixture lies 4 meV per atom below a measured form, which is in space group C2/c (COD 1523455).", "The relaxed crystal is itself among the listed phases, one built by analogy with a form of Pb₅Ga₃F₁₉.", "No moments survive from a start with parallel spins.", "The band gap is indirect, from the zone-boundary point k = (0.5, 0.5, 0) to a point near k = (0, 0, 0.4). The least direct gap lies at a point near k = (0, 0, 0.22). Here k is in the reciprocal axes of the conventional cell."]}, "run_times": {"relaxation_and_ground_state": ["The learned potential PET-MAD, first guess at the structure, which DFT may not use (54 atoms): 16 s on 4 vCPUs (Intel Xeon).", "r²SCAN single point, 3 runs (54 atoms): from 14 s (3×3×3 k-mesh) to 26 s (3×3×3 k-mesh, spin-polarised) on 16 vCPUs (AMD EPYC), summing to 57 s.", "r²SCAN relaxation (54 atoms, 3×3×3 k-mesh, 8 steps): 36 s on 16 vCPUs (AMD EPYC).", "r²SCAN single point with band energies, 2 runs (54 atoms, 3×3×3 k-mesh): 42 s (bands at 23 k-points) and 58 s (bands at 36 k-points) on 16 vCPUs (AMD EPYC).", "r²SCAN+SOC single point with band energies (54 atoms, 3×3×3 k-mesh, bands at 11 k-points): 1.7 min on 16 vCPUs (AMD EPYC).", "Together these used 80 vCPU-minutes."]}}